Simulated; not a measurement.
{"formula": "V4Rh3Ir", "space_group": "Pmc2_1", "property": "Mössbauer parameters", "of": {"nucleus": "193Ir"}, "method": {"name": "r²SCAN", "program": "dft", "known_error": "These runs use the DFT code's usual PAW data, as the ground state did."}, "notes": ["The hyperfine field rests on the calculated magnetic order, leaves out its orbital and dipolar parts, which can be as large, and isn't given as a value. It has hardly been tested at this nucleus, and may be several times off.", "Spin–orbit coupling is left out, which can move the gradients at and beside Ir. In our tests it moved some heavy elements' by next to nothing, and Bi's in Bi₂Se₃ by over half.", "The gradients are those of the magnetic state, whose order, uneven filling of the orbitals or slight distortion can give a site a gradient or an asymmetry that the structure's symmetry forbids."], "caution": "The crystal's structure or ground state is in some doubt; see the notes after the results.", "structure": {"cell": {"a": 5.605, "b": 4.422, "c": 8.696}, "sites": [["V", "4c", 0.2502, 0.0723, 0], ["V", "4c", 0.2502, 0.4232, 0.2034], ["Rh", "2a", 0, 0.0803, 0.7443], ["Rh", "2a", 0, 0.4231, 0.4595], ["Rh", "2b", 0.5, 0.4238, 0.4587], ["Ir", "2b", 0.5, 0.0783, 0.7426]], "relaxed_in": "r²SCAN", "starting_structure": "a calculated one from the Alexandria database"}, "values": {"sites": {"Ir": {"isomer_shift_mm_per_s": 1.56, "quadrupole_splitting_mm_per_s": -0.54, "Vzz_1e21_V_per_m2": -3.21, "asymmetry": 0.72, "Vzz_axis": "towards a neighbouring Rh", "contact_hyperfine_field_T": null}}}, "ground_state": {"method": "r²SCAN", "program": "dft", "energy_above_hull_meV_per_atom": 5, "magnetic_order": "antiferromagnetic"}, "notes_on_the_results": {"notes": ["The parameters are for atoms at rest. Velocities are for the γ ray of 73 keV. The splitting has the sign of eQVzz, for the ground level's tabulated quadrupole moment Q of +751 mb (Stone, IAEA, INDC(NDS)-0833, 2021).", "At Ir, a coarser mesh of k-points changes the quadrupole splitting by 0.03 mm/s.", "At Ir the calculation gives a contact hyperfine field of size 6.6 T.", "By Löwdin's projections in the DFT code, Ir's d orbitals hold 7.94 electrons, and dxy + dx²−y² − (dxz + dyz)/2 − dz² is +0.02, with z along the axis of Vzz. These counts move charge from anions to cations, so they compare only between sites with like neighbours, and to about 0.03 electron. A positive imbalance makes Vzz more positive, but uneven p orbitals, which aren't counted, often outweigh it.", "The isomer shift is against Ir metal, from the density at the nucleus by a straight line that is fitted to the measured shifts of 7 sites. So few sites make the known error itself unsure, and five of them are complex ions, which we calculated in salts of our own choice.", "The remaining notes are on the crystal's structure and ground state.", "The crystal's relaxation began in space group Pmma with 16 atoms in the primitive cell, and didn't keep that symmetry.", "DFT often gives a metal weak moments that the real one lacks, so this one's may not be real."]}, "run_times": {"this_property": ["r²SCAN single point with electric field gradients (32 atoms, 250 k-points, spin-polarised): 5.1 min on 16 vCPUs (Intel Xeon).", "r²SCAN single point with electric field gradients on a coarser k-mesh as a check (32 atoms, 128 k-points, spin-polarised): 4.0 min on 16 vCPUs (Intel Xeon).", "r²SCAN single point (32 atoms, 240 k-points, spin-polarised): 8.7 min on 16 vCPUs (Intel Xeon).", "Together these used 4.7 vCPU-hours."]}}